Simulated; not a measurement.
{"formula": "K3Na3MgBr8", "space_group": "R-3m", "property": "effective masses", "method": {"name": "r²SCAN+rVV10 without spin–orbit coupling or phonons, as the bare bands' conductivity masses, averaged over each edge's carriers at 300 K", "program": "The DFT code and BoltzTraP2 26.3.1", "known_error": "We have no test on bands as narrow as its holes', whose masses depend strongly on the functional, and whose real carriers often hop as small polarons, while in our tests the electrons' masses of 12 semiconductors were 8% off HSE06's."}, "notes": ["A carrier's mass is the harmonic mean over directions.", "The distance to the next band is the least at one k-point, among the states within 0.1 eV of the edge.", "Spin–orbit coupling splits a degenerate valence top, and can make the holes' density-of-states mass lighter.", "The remaining notes are on the crystal's structure and ground state.", "The gap of a halide in r²SCAN+rVV10 is typically 25 to 35% too narrow, by our tests."], "structure": {"cell": {"a": 8.495, "c": 22.327}, "sites": [["K", "9d", 0.5, 0, 0.5], ["Na", "9e", 0.5, 0, 0], ["Mg", "3a", 0, 0, 0], ["Br", "6c", 0, 0, 0.2595], ["Br", "18h", 0.1531, 0.8469, 0.0683]], "relaxed_in": "r²SCAN+rVV10", "starting_structure": "a calculated one from the Alexandria database"}, "values": {"electron_mass_mₑ": 0.38, "electron_masses_by_direction_mₑ": {"in the ab plane": 0.39, "along c": 0.37}, "electron_density_of_states_mass_mₑ": 0.38, "effective_density_of_conduction_states_at_300_K_per_cm3": 5.8e+18, "conduction_bottom_at": "Γ", "distance_to_the_next_conduction_band_eV": 1.32, "hole_mass_mₑ": 3.8, "hole_masses_by_direction_mₑ": {"in the ab plane": 3.1, "along c": 7.2}, "hole_density_of_states_mass_mₑ": 7.0, "effective_density_of_valence_states_at_300_K_per_cm3": 4.6e+20, "valence_top_at": "Γ", "distance_to_the_next_valence_band_eV": 0.0}, "ground_state": {"method": "r²SCAN+rVV10", "program": "dft", "energy_above_hull_meV_per_atom": 24, "magnetic_order": "none"}, "notes_on_the_results": {"notes": ["Two bands meet at the valence top, to within 5 meV."]}, "run_times": {"this_property": ["r²SCAN+rVV10 single point with band energies, 6 runs (15 atoms, 25 k-points): from 6 s (bands at 19 k-points) to 38 s (bands at 320 k-points) on 16 vCPUs, summing to 1.8 min.", "BoltzTraP2, band interpolation and Boltzmann transport (15 atoms, 11 bands, 246 irreducible k-points): 10 s on 4 vCPUs (Intel Xeon).", "Together these used 29 vCPU-minutes."]}}